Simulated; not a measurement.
{"material": "amorphous Si₅₀Al₂₉Zr₂₁ oxide", "nominal_atomic_percent": {"Al": 10.16, "O": 64.97, "Si": 17.51, "Zr": 7.36}, "how_its_cells_were_made": "The learned potential PET-MAD-S 1.6 cooled 6 melts of about 98 atoms (starting temperature 3900 to 4000 K) at 86 to 88 K/ps, with its pressure corrected to DFT's, to 45% of their starting temperature, and then to 300 K in a few ps. VASP, in r²SCAN+rVV10 without spin, then relaxed each glass's atoms and volume at 0 K. Springs kept the hot anions from pairing. So fast a quench leaves more disorder than a real glass has, and the composition may really crystallise or unmix.", "cell": "Number 6 of 6. One cell's values scatter about the glass's.", "atoms_in_the_cell": {"Al": 10, "O": 63, "Si": 17, "Zr": 7}, "structure": {"method": "A learned potential's quench, last relaxed in r²SCAN+rVV10 by our DFT code.", "cubic_cell_side_angstrom": 10.934, "positions_angstrom": {"Al": [[9.63, 9.44, 7.67], [6.17, 10.29, 1.88], [8.94, 7.04, 1.26], [9.82, 4.89, 9.87], [8.41, 7.25, 4.3], [4.3, 0.41, 8.92], [8.91, 3.39, 7.15], [2.02, 9.23, 7.91], [8.5, 1.58, 2.76], [9.94, 6.44, 7.59]], "O": [[9.26, 10.06, 9.21], [9.54, 4.97, 6.54], [6.69, 2.13, 9.22], [4.99, 6.11, 6.79], [7.84, 7.11, 2.63], [4.56, 10.83, 1.45], [5.34, 10.19, 9.6], [5.41, 8.46, 5.76], [1.39, 0.99, 6.49], [10.17, 2.27, 6.85], [5.08, 1.25, 7.44], [0.16, 5.62, 8.71], [2.51, 8.13, 6.64], [9.21, 7.88, 7.19], [10.08, 1.85, 2.02], [0.44, 6.61, 6.14], [0.78, 9.02, 4.82], [9.06, 0.65, 4.24], [10.0, 5.7, 0.62], [9.79, 6.16, 4.14], [5.29, 2.76, 1.42], [0.2, 1.11, 8.99], [4.83, 7.74, 10.77], [1.78, 5.7, 0.23], [7.54, 6.68, 0.21], [7.6, 3.1, 2.86], [1.6, 3.08, 8.01], [9.95, 8.42, 1.28], [1.63, 8.68, 1.21], [0.29, 3.85, 10.58], [7.24, 6.57, 5.39], [6.66, 9.06, 0.72], [3.52, 5.55, 8.95], [6.21, 5.56, 9.11], [1.91, 1.81, 1.98], [6.62, 10.68, 5.1], [4.05, 10.51, 4.79], [5.73, 9.08, 3.17], [8.77, 6.11, 9.03], [3.27, 4.66, 3.32], [7.4, 0.45, 2.13], [0.66, 4.21, 5.07], [4.97, 3.71, 7.84], [0.08, 10.61, 0.14], [4.98, 6.49, 4.13], [3.12, 10.62, 7.87], [0.75, 1.43, 4.12], [0.4, 9.74, 7.33], [8.94, 1.36, 10.46], [8.93, 3.54, 9.01], [7.3, 2.89, 6.8], [6.08, 5.16, 1.81], [2.3, 6.92, 4.28], [3.28, 2.48, 5.02], [3.79, 6.94, 2.02], [3.64, 1.57, 10.03], [2.15, 8.36, 9.42], [7.61, 3.56, 0.3], [9.08, 10.53, 6.38], [0.73, 4.36, 2.37], [8.59, 8.97, 4.41], [6.86, 8.12, 9.11], [0.33, 10.45, 2.6]], "Si": [[5.42, 9.65, 4.68], [0.48, 1.14, 2.51], [10.06, 0.3, 9.93], [8.2, 10.4, 4.98], [6.07, 2.53, 7.76], [10.58, 5.41, 5.28], [7.33, 6.63, 9.54], [8.01, 2.58, 10.04], [0.51, 4.88, 0.94], [0.58, 1.87, 7.63], [6.64, 3.64, 1.69], [5.92, 8.87, 10.22], [0.22, 9.46, 1.29], [1.54, 7.73, 5.46], [3.51, 6.23, 3.46], [5.7, 6.88, 5.56], [4.92, 5.29, 8.16]], "Zr": [[2.77, 7.55, 0.11], [5.93, 7.1, 1.8], [1.89, 3.32, 3.81], [0.03, 10.77, 5.32], [3.47, 0.91, 6.09], [1.79, 4.61, 9.2], [3.8, 1.57, 1.03]]}}, "density": {"method": "The volume that VASP's r²SCAN+rVV10 gave after the learned potential's quench.", "known_error": "It was 4% from the measured density (root mean square) in 45 oxide glasses and dense films.", "g_per_cm3": 3.04}, "thermal_conductivity": {"method": "Calculated by the harmonic theory of Allen and Feldman, in r²SCAN+rVV10 without spin, by our plane-wave PAW DFT code. That relaxed the cell's atoms again at its volume, to 0.003 eV/Å, and found its force constants by perturbation theory, at 500 eV and Γ. They were interpolated to 4×4×4 wavevectors, with the long-ranged forces of the Born charges. A mode's diffusivity sums its couplings to the others by the heat flux, and we gave that sum's delta function a Gaussian's standard deviation of 1.5 meV, which is four spacings of the lower half of the modes. The modes have Bose–Einstein statistics, and the structure is frozen at every temperature. Anharmonicity, the long free paths of sound waves, any electrons' heat and a film's interfaces are left out.", "known_error": "It usually reads low, and it failed its check on films. For about 55 bulk oxide glasses at room temperature, it gave a median 0.8 of the measured value, and 0.65 to 1.1 for eight in ten. About a quarter of those were measured as diffusivities, which we multiplied by our own heat capacities. For 19 oxide and nitride films the median was 0.8 too, but that range was 0.5 to 1.6, and it predicted the changes between one laboratory's films no better than assuming none. In–Zn and In–Ga–Zn oxides read 0.45 to 0.75, and no oxide of Hf or Zr could be checked. Other temperatures are nearly unchecked, and the cold values can be much lower still, as Si₃N₄'s was at 100 K.", "at_300_k_w_per_m_k": 0.837, "along_x_y_and_z_at_300_k_w_per_m_k": [0.85, 0.883, 0.777], "by_temperature_w_per_m_k": {"100 K": 0.425, "150 K": 0.586, "200 K": 0.697, "250 K": 0.777, "300 K": 0.837, "400 K": 0.918, "500 K": 0.968, "600 K": 1.0}}, "dielectric_response": {"method": "Perturbation theory in r²SCAN+rVV10 by our DFT code, on a shifted 2×2×2 mesh, with the ions' part from the harmonic modes at Γ. One soft mode can dominate that part in a cell.", "known_error": "These weren't themselves checked against measurements. In 356 oxide cells both constants were a median 2% above those of a method in VASP, whose static constant erred by about 25% against measured oxides. That one was 1.6 to 1.8 times too high for five of nine films with much La or Zr, and only 0.4 to 0.6 of the four highest measured constants, those of Nb₂O₅, SrTa₂O₆, LaLuO₃ and a bismuth borate.", "electronic_dielectric_constant": 2.73, "static_dielectric_constant": 6.71, "mean_born_charges_e": {"Al": 2.76, "O": -1.84, "Si": 3.35, "Zr": 4.45}}, "run_times": ["r²SCAN+rVV10 relaxation, perturbation theory with a field and Allen–Feldman sums in our DFT code (97 atoms): 404 s on 16 vCPUs (AMD EPYC)."]}